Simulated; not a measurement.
{"material": "amorphous Zr₆₇Ti₃₃ oxide", "nominal_atomic_percent": {"O": 66.67, "Ti": 11.0, "Zr": 22.33}, "how_its_cells_were_made": "The learned potential PET-MAD-S 1.6 cooled 6 melts of about 100 atoms (starting temperature 3500 to 4000 K) at 77 to 87 K/ps, with its pressure corrected to DFT's, to 45% of their starting temperature, and then to 300 K in a few ps. VASP, in r²SCAN+rVV10 without spin, then relaxed each glass's atoms and volume at 0 K. Springs kept the hot anions from pairing. So fast a quench leaves more disorder than a real glass has, and the composition may really crystallise or unmix.", "cell": "Number 6 of 6. One cell's values scatter about the glass's.", "atoms_in_the_cell": {"O": 68, "Ti": 11, "Zr": 23}, "structure": {"method": "A learned potential's quench, last relaxed in r²SCAN+rVV10 by our DFT code.", "cubic_cell_side_angstrom": 10.601, "positions_angstrom": {"O": [[8.29, 6.84, 1.75], [6.99, 10.24, 2.62], [8.15, 10.55, 0.27], [9.7, 3.75, 8.7], [9.59, 4.51, 1.56], [6.45, 2.06, 0.66], [2.6, 2.34, 0.99], [9.69, 6.5, 8.35], [3.86, 7.04, 5.85], [9.78, 9.64, 4.72], [5.82, 0.86, 8.3], [5.96, 4.7, 1.76], [7.8, 9.18, 8.17], [10.21, 2.15, 0.16], [0.45, 2.22, 6.8], [7.3, 0.31, 4.95], [3.88, 2.36, 3.38], [4.85, 4.12, 5.75], [6.9, 7.02, 10.02], [6.4, 2.8, 3.51], [8.04, 4.66, 3.48], [6.45, 4.37, 8.22], [0.34, 5.24, 4.05], [9.71, 0.08, 7.32], [2.0, 1.64, 4.96], [2.87, 8.68, 0.54], [9.3, 7.25, 4.15], [0.24, 8.33, 6.87], [4.22, 6.13, 0.69], [2.27, 4.87, 1.63], [5.8, 9.5, 6.65], [2.23, 6.42, 9.05], [2.31, 4.04, 5.21], [5.53, 8.26, 1.66], [5.99, 6.67, 4.01], [1.65, 0.94, 8.94], [4.88, 6.25, 8.5], [1.28, 8.7, 9.15], [9.37, 9.63, 2.24], [7.13, 4.92, 5.79], [3.51, 2.18, 7.41], [4.45, 3.65, 10.29], [4.11, 0.14, 2.17], [9.93, 1.47, 4.58], [1.07, 0.01, 1.34], [10.34, 10.44, 9.85], [9.95, 4.66, 6.3], [8.8, 1.62, 2.27], [7.69, 4.51, 10.53], [7.97, 2.25, 6.42], [8.17, 1.53, 8.86], [1.25, 7.55, 4.68], [1.61, 3.51, 9.4], [4.94, 9.33, 4.25], [1.57, 10.11, 3.85], [9.16, 8.13, 10.41], [3.65, 0.29, 10.08], [4.69, 1.08, 5.49], [4.23, 5.02, 3.48], [6.0, 9.64, 10.27], [3.17, 7.2, 2.88], [1.55, 6.04, 6.65], [0.56, 7.2, 1.8], [0.42, 5.5, 10.43], [4.03, 8.79, 8.31], [0.87, 2.74, 2.84], [2.37, 9.89, 6.65], [6.46, 7.1, 6.75]], "Ti": [[9.34, 5.83, 2.97], [1.71, 10.14, 10.17], [5.41, 8.01, 5.26], [9.77, 0.52, 0.98], [8.71, 0.26, 3.76], [4.81, 6.72, 2.42], [6.2, 4.54, 4.2], [3.58, 2.65, 5.58], [6.83, 0.9, 9.96], [4.41, 9.63, 0.78], [5.58, 5.43, 6.96]], "Zr": [[8.23, 3.88, 7.28], [7.71, 3.36, 1.75], [10.29, 6.67, 5.79], [0.41, 3.22, 4.92], [7.54, 8.78, 1.15], [2.52, 5.97, 4.52], [9.01, 6.1, 10.5], [3.21, 2.27, 9.5], [4.01, 3.78, 1.81], [0.38, 8.65, 3.18], [2.22, 1.17, 2.85], [0.71, 5.07, 8.36], [0.79, 3.63, 0.92], [0.61, 0.15, 5.77], [5.98, 8.15, 8.49], [2.33, 7.86, 7.49], [5.8, 5.22, 10.12], [5.58, 0.66, 3.64], [10.32, 1.72, 8.64], [2.13, 6.68, 0.55], [9.76, 8.82, 8.6], [4.17, 0.05, 7.23], [7.51, 0.37, 7.02]]}}, "density": {"method": "The volume that VASP's r²SCAN+rVV10 gave after the learned potential's quench.", "known_error": "It was 4% from the measured density (root mean square) in 45 oxide glasses and dense films.", "g_per_cm3": 5.17}, "thermal_conductivity": {"method": "Calculated by the harmonic theory of Allen and Feldman, in r²SCAN+rVV10 without spin, by our plane-wave PAW DFT code. That relaxed the cell's atoms again at its volume, to 0.003 eV/Å, and found its force constants by perturbation theory, at 500 eV and Γ. They were interpolated to 4×4×4 wavevectors, with the long-ranged forces of the Born charges. A mode's diffusivity sums its couplings to the others by the heat flux, and we gave that sum's delta function a Gaussian's standard deviation of 1.2 meV, which is four spacings of the lower half of the modes. The modes have Bose–Einstein statistics, and the structure is frozen at every temperature. Anharmonicity, the long free paths of sound waves, any electrons' heat and a film's interfaces are left out.", "known_error": "It usually reads low, and it failed its check on films. For about 55 bulk oxide glasses at room temperature, it gave a median 0.8 of the measured value, and 0.65 to 1.1 for eight in ten. About a quarter of those were measured as diffusivities, which we multiplied by our own heat capacities. For 19 oxide and nitride films the median was 0.8 too, but that range was 0.5 to 1.6, and it predicted the changes between one laboratory's films no better than assuming none. In–Zn and In–Ga–Zn oxides read 0.45 to 0.75, and no oxide of Hf or Zr could be checked. Other temperatures are nearly unchecked, and the cold values can be much lower still, as Si₃N₄'s was at 100 K.", "at_300_k_w_per_m_k": 1.13, "along_x_y_and_z_at_300_k_w_per_m_k": [1.1, 1.11, 1.17], "by_temperature_w_per_m_k": {"100 K": 0.504, "150 K": 0.747, "200 K": 0.92, "250 K": 1.04, "300 K": 1.13, "400 K": 1.23, "500 K": 1.29, "600 K": 1.32}}, "dielectric_response": {"method": "Perturbation theory in r²SCAN+rVV10 by our DFT code, on a shifted 2×2×2 mesh, with the ions' part from the harmonic modes at Γ. One soft mode can dominate that part in a cell.", "known_error": "These weren't themselves checked against measurements. In 356 oxide cells both constants were a median 2% above those of a method in VASP, whose static constant erred by about 25% against measured oxides. That one was 1.6 to 1.8 times too high for five of nine films with much La or Zr, and only 0.4 to 0.6 of the four highest measured constants, those of Nb₂O₅, SrTa₂O₆, LaLuO₃ and a bismuth borate.", "electronic_dielectric_constant": 5.15, "static_dielectric_constant": 27.3, "mean_born_charges_e": {"O": -2.6, "Ti": 4.93, "Zr": 5.34}}, "run_times": ["r²SCAN+rVV10 relaxation, perturbation theory with a field and Allen–Feldman sums in our DFT code (102 atoms): 673 s on 16 vCPUs (AMD EPYC)."]}